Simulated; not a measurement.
{"material": "β-Al₀.₅In₀.₂₅Ga₁.₂₅O₃/β-Al₀.₂₅Ga₁.₇₅O₃ on β-In₀.₂₅Ga₁.₇₅O₃(001)", "family": "junctions of β-Ga₂O₃'s alloys", "design": {"substrate": "beta-In0.25Ga1.75O3", "face": "001", "first": "beta-Al0.5In0.25Ga1.25O3", "second": "beta-Al0.25Ga1.75O3"}, "junction": "β-Al₀.₅In₀.₂₅Ga₁.₂₅O₃/β-Al₀.₂₅Ga₁.₇₅O₃ on β-In₀.₂₅Ga₁.₇₅O₃(001)", "structure": "β-gallia", "substrate": "β-In₀.₂₅Ga₁.₇₅O₃", "face": "(001)", "method": {"program": "dft", "version": "0.2.0 for most permittivities and relaxations of superlattices", "settings": "PAW at 520 eV. Each layer is relaxed in r²SCAN as a strained bulk crystal. Its band edges are those of a dielectric-dependent hybrid, which is PBE0 with its share of exact exchange set once to the inverse of the layer's electronic permittivity in r²SCAN. r²SCAN adds the shifts from a finer k-mesh and from spin–orbit coupling. The potentials at the atoms of an r²SCAN superlattice line up the two layers, whose middles are held while the interfaces relax, and the barriers are the mean of its two interfaces'."}, "check_against_measurements": {"summary": "The barrier for electrons was compared with 10 measured junctions of β-(Al,Ga)₂O₃ on β-Ga₂O₃ (Bhuiyan et al., 2020, 2021 and 2023; Wakabayashi et al., 2018), each a valence offset from photoemission plus measured gaps, with up to 52% Al, which was rounded to eighths. Its mean error was 0.07 eV in a value and 0.12 eV in a change between two junctions, but nine of the ten come from one laboratory and are uncertain by 0.15 to 0.2 eV, and four are on (100), which isn't offered here since its calculated value depends by up to 0.2 eV on where the alloy's cell is cut. The barrier for holes, on which the type of alignment rests, failed its check, and the face's effect, alloys with In or more Al, other substrates and the gaps are unchecked.", "properties": {"barrier for electrons": {"bar": "met", "least_change_taken_as_resolved": "0.2 eV"}}, "failed": {"barrier for holes": "an error in a change of 0.133 eV, against a bar of 0.06 and 0.125 for predicting no change"}}, "warnings": "An alloy is one small ordered cell, the interfaces are undoped, and the atoms don't vibrate. Whether a layer could be grown, or would relax its strain, separate or take another structure, is untested.", "definitions": "The barrier for electrons is the second layer's conduction edge less the first's, and that for holes is the first's valence edge less the second's. Of the four methods, the last is the result, and the only one that the check against measurements speaks of. The substrate only sets the lattice in the plane. Strain is positive under tension, against a lattice that in an alloy is interpolated linearly between calculated ones.", "barriers_from_the_first_layer_into_the_second_eV": {"r²SCAN": {"electrons": -0.06, "holes": 0.074}, "HSE06": {"electrons": -0.029, "holes": 0.079}, "dielectric-dependent hybrid": {"electrons": -0.054, "holes": 0.033}, "that hybrid with spin–orbit coupling": {"electrons": -0.054, "holes": 0.033}}, "calculated_alignment": "between straddling and staggered, as one barrier is under 0.1 eV", "layers": [{"material": "β-Al₀.₅In₀.₂₅Ga₁.₂₅O₃", "is_an_ordered_model_of_an_alloy": true, "strains_along_the_cell_vectors_in_the_plane_percent": [0.91, 1.05], "principal_strains_in_the_plane_percent": [0.91, 1.05], "strain_along_the_growth_percent": -0.36, "mean_bonds_A": {"In–O": 2.143, "Al–O": 1.97, "Ga–O": 2.011, "Ga–O in tetrahedra": 1.853}, "electronic_permittivity_r2scan": 3.61, "share_of_exact_exchange": 0.277, "orbitals_of_the_edges_r2scan": {"valence": {"O 2p": 0.984, "Ga 3d": 0.009}, "conduction": {"O 2s": 0.291, "O 2p": 0.062, "In 5s": 0.133, "Al 3s": 0.08, "Ga 4s": 0.423, "Ga 4p": 0.006}}, "gap_eV": {"r²SCAN": 2.888, "HSE06": 3.984, "dielectric-dependent hybrid": 4.976, "that hybrid with spin–orbit coupling": 4.977}, "structure_before_relaxing_A": {"symbols": ["O", "O", "O", "O", "O", "O", "O", "O", "O", "O", "O", "O", "In", "Al", "Ga", "Al", "Ga", "Ga", "Ga", "Ga"], "cell": [[12.436, 0.0, 0.0], [0.0, 3.086, 0.0], [-1.337965, 0.0, 5.623153]], "positions": [[1.904764, 0.0, 0.618547], [8.122764, 1.543, 0.618547], [5.824399, 0.0, 1.44515], [12.042399, 1.543, 1.44515], [9.699881, 0.0, 2.457318], [3.481881, 1.543, 2.457318], [1.398154, 0.0, 3.165835], [7.616154, 1.543, 3.165835], [5.273636, 0.0, 4.178003], [-0.944364, 1.543, 4.178003], [9.193271, 0.0, 5.004606], [2.975271, 1.543, 5.004606], [7.787639, 0.0, 1.76567], [1.569639, 1.543, 1.76567], [3.310396, 0.0, 3.857483], [9.528396, 1.543, 3.857483], [11.042477, 0.0, 1.152746], [4.824477, 1.543, 1.152746], [0.055558, 0.0, 4.470407], [6.273558, 1.543, 4.470407]]}, "structure_after_relaxing_A": {"symbols": ["O", "O", "O", "O", "O", "O", "O", "O", "O", "O", "O", "O", "In", "Al", "Ga", "Al", "Ga", "Ga", "Ga", "Ga"], "cell": [[12.436, 0.0, 0.0], [0.0, 3.086, 0.0], [-1.368404, 0.0, 5.635867]], "positions": [[1.822702, -0.0, 0.662097], [8.160495, 1.543, 0.474079], [5.658402, 0.0, 1.379086], [12.120872, 1.543, 1.489727], [9.830825, 0.0, 2.58062], [3.338517, 1.543, 2.392013], [1.34419, 0.0, 3.145558], [7.714144, 1.543, 3.340487], [5.197702, -0.0, 4.098495], [-0.959597, 1.543, 4.228378], [9.355837, 0.0, 5.054232], [2.923347, 1.543, 4.945563], [7.773261, 0.0, 1.803067], [1.51195, 1.543, 1.771264], [3.235559, 0.0, 3.80111], [9.627458, 1.543, 3.96303], [11.133072, 0.0, 1.220836], [4.683196, 1.543, 1.097846], [0.024454, 0.0, 4.498993], [6.179574, 1.543, 4.412191]]}}, {"material": "β-Al₀.₂₅Ga₁.₇₅O₃", "is_an_ordered_model_of_an_alloy": true, "strains_along_the_cell_vectors_in_the_plane_percent": [1.95, 2.08], "principal_strains_in_the_plane_percent": [1.95, 2.08], "strain_along_the_growth_percent": -1.14, "mean_bonds_A": {"Al–O": 1.965, "Ga–O": 2.014, "Ga–O in tetrahedra": 1.856}, "electronic_permittivity_r2scan": 3.71, "share_of_exact_exchange": 0.27, "orbitals_of_the_edges_r2scan": {"valence": {"O 2p": 0.986, "Ga 3d": 0.01}, "conduction": {"O 2s": 0.308, "O 2p": 0.027, "Al 3s": 0.042, "Ga 4s": 0.615, "Ga 4p": 0.008}}, "gap_eV": {"r²SCAN": 2.901, "HSE06": 4.034, "dielectric-dependent hybrid": 4.956, "that hybrid with spin–orbit coupling": 4.956}, "structure_before_relaxing_A": {"symbols": ["O", "O", "O", "O", "O", "O", "O", "O", "O", "O", "O", "O", "Al", "Ga", "Ga", "Ga", "Ga", "Ga", "Ga", "Ga"], "cell": [[12.436, 0.0, 0.0], [0.0, 3.086, 0.0], [-1.367352, 0.0, 5.550129]], "positions": [[1.901531, 0.0, 0.610514], [8.119531, 1.543, 0.610514], [5.816847, 0.0, 1.426383], [12.034847, 1.543, 1.426383], [9.687039, 0.0, 2.425407], [3.469039, 1.543, 2.425407], [1.381609, 0.0, 3.124723], [7.599609, 1.543, 3.124723], [5.251802, 0.0, 4.123746], [-0.966198, 1.543, 4.123746], [9.167117, 0.0, 4.939615], [2.949117, 1.543, 4.939615], [7.778412, 0.0, 1.742741], [1.560412, 1.543, 1.742741], [3.290237, 0.0, 3.807389], [9.508237, 1.543, 3.807389], [11.036453, 0.0, 1.137777], [4.818453, 1.543, 1.137777], [0.032195, 0.0, 4.412353], [6.250195, 1.543, 4.412353]]}, "structure_after_relaxing_A": {"symbols": ["O", "O", "O", "O", "O", "O", "O", "O", "O", "O", "O", "O", "Al", "Ga", "Ga", "Ga", "Ga", "Ga", "Ga", "Ga"], "cell": [[12.436, 0.0, 0.0], [0.0, 3.086, 0.0], [-1.412559, 0.0, 5.552993]], "positions": [[1.83479, -0.0, 0.593899], [8.029306, 1.543, 0.650967], [5.885571, 0.0, 1.456656], [12.018185, 1.543, 1.43246], [9.593395, 0.0, 2.369033], [3.457588, 1.543, 2.410183], [1.374757, -0.0, 3.145574], [7.574287, 1.543, 3.108733], [5.228849, 0.0, 4.12448], [-1.032387, 1.543, 4.096537], [9.14952, 0.0, 4.936316], [2.983929, 1.543, 4.972604], [7.748023, -0.0, 1.743091], [1.535728, 1.543, 1.737635], [3.295673, 0.0, 3.825785], [9.465778, 1.543, 3.791673], [11.029799, -0.0, 1.158121], [4.88866, 1.543, 1.189774], [-0.042253, 0.0, 4.374466], [6.215211, 1.543, 4.411942]]}}], "superlattice": {"thicknesses_A": {"β-Al₀.₂₅Ga₁.₇₅O₃": 13.9, "β-Al₀.₅In₀.₂₅Ga₁.₂₅O₃": 14.1}, "atoms_held": [1, 4, 7, 10, 13, 16, 19, 21, 23, 25, 26, 28, 31, 34, 37, 39, 41, 44, 46, 48, 51, 53, 54, 56, 58, 60, 63, 66, 69, 72, 75, 78, 80, 82, 85, 88, 91, 93, 95, 98], "structure_before_relaxing_A": {"symbols": ["O", "O", "O", "O", "O", "O", "O", "O", "O", "O", "O", "O", "O", "O", "O", "O", "O", "O", "O", "O", "O", "O", "O", "O", "O", "O", "O", "O", "O", "O", "Al", "Al", "Al", "Ga", "Ga", "Ga", "Ga", "Ga", "Ga", "Ga", "Ga", "Ga", "Ga", "Ga", "Ga", "Ga", "Ga", "Ga", "Ga", "Ga", "O", "O", "O", "O", "O", "O", "O", "O", "O", "O", "O", "O", "O", "O", "O", "O", "O", "O", "O", "O", "O", "O", "O", "O", "O", "O", "O", "O", "O", "O", "In", "In", "Al", "Al", "Ga", "Ga", "Ga", "Al", "Al", "Al", "Ga", "Ga", "Ga", "Ga", "Ga", "Ga", "Ga", "Ga", "Ga", "Ga"], "cell": [[12.436, 0.0, 0.0], [0.0, 3.086, 0.0], [5.483592, 0.0, 27.97215]], "positions": [[1.83479, 0.0, 0.593899], [12.858231, 0.0, 6.146892], [11.445672, 0.0, 11.699885], [8.029306, 1.543, 0.650967], [6.616747, 1.543, 6.20396], [5.204188, 1.543, 11.756953], [5.885571, 0.0, 1.456656], [4.473012, 0.0, 7.009649], [3.060453, 0.0, 12.562642], [12.018185, 1.543, 1.43246], [10.605626, 1.543, 6.985453], [9.193067, 1.543, 12.538446], [9.593395, 0.0, 2.369033], [8.180836, 0.0, 7.922026], [6.768277, 0.0, 13.475019], [3.457588, 1.543, 2.410183], [2.045029, 1.543, 7.963176], [13.06847, 1.543, 13.516169], [1.374757, 0.0, 3.145574], [12.398198, 0.0, 8.698567], [7.574287, 1.543, 3.108733], [6.161728, 1.543, 8.661726], [5.228849, 0.0, 4.12448], [3.81629, 0.0, 9.677473], [11.403613, 1.543, 4.096537], [9.991054, 1.543, 9.64953], [9.14952, 0.0, 4.936316], [7.736961, 0.0, 10.489309], [2.983929, 1.543, 4.972604], [14.00737, 1.543, 10.525597], [7.748023, 0.0, 1.743091], [6.335464, 0.0, 7.296084], [4.922905, 0.0, 12.849077], [1.535728, 1.543, 1.737635], [12.559169, 1.543, 7.290628], [11.14661, 1.543, 12.843621], [3.295673, 0.0, 3.825785], [1.883114, 0.0, 9.378778], [9.465778, 1.543, 3.791673], [8.053219, 1.543, 9.344666], [11.029799, 0.0, 1.158121], [9.61724, 0.0, 6.711114], [8.204681, 0.0, 12.264107], [4.88866, 1.543, 1.189774], [3.476101, 1.543, 6.742767], [14.499542, 1.543, 12.29576], [12.393747, 0.0, 4.374466], [10.981188, 0.0, 9.927459], [6.215211, 1.543, 4.411942], [4.802652, 1.543, 9.964935], [10.043103, 0.0, 17.362513], [8.674698, 0.0, 22.99838], [3.944895, 1.543, 17.174495], [15.012491, 1.543, 22.810362], [13.878802, 0.0, 18.079502], [12.510398, 0.0, 23.715369], [7.905273, 1.543, 18.190143], [6.536869, 1.543, 23.82601], [5.615226, 0.0, 19.281036], [16.682822, 0.0, 24.916903], [11.558918, 1.543, 19.092429], [10.190514, 1.543, 24.728296], [10.932995, 0.0, 14.210107], [9.564591, 0.0, 19.845974], [8.196187, 0.0, 25.481841], [4.866948, 1.543, 14.405036], [15.934544, 1.543, 20.040903], [14.566141, 1.543, 25.67677], [14.786507, 0.0, 15.163044], [13.418103, 0.0, 20.798911], [12.049699, 0.0, 26.434778], [8.629208, 1.543, 15.292927], [7.260804, 1.543, 20.928794], [5.8924, 1.543, 26.564661], [6.508641, 0.0, 16.118781], [5.140237, 0.0, 21.754648], [16.207834, 0.0, 27.390515], [12.512152, 1.543, 16.010112], [11.143748, 1.543, 21.645979], [9.775344, 1.543, 27.281846], [15.993662, 0.0, 18.503483], [14.625258, 0.0, 24.13935], [9.73235, 1.543, 18.47168], [8.363946, 1.543, 24.107547], [12.824364, 0.0, 14.865659], [11.45596, 0.0, 20.501526], [10.087556, 0.0, 26.137393], [6.780262, 1.543, 15.027579], [5.411858, 1.543, 20.663446], [16.479455, 1.543, 26.299313], [6.917472, 0.0, 17.921252], [5.549068, 0.0, 23.557119], [12.903596, 1.543, 17.798262], [11.535192, 1.543, 23.434129], [9.613259, 0.0, 15.563542], [8.244855, 0.0, 21.199409], [6.876451, 0.0, 26.835276], [3.332378, 1.543, 15.47674], [14.399974, 1.543, 21.112607], [13.03157, 1.543, 26.748474]]}, "structure_after_relaxing_A": {"symbols": ["O", "O", "O", "O", "O", "O", "O", "O", "O", "O", "O", "O", "O", "O", "O", "O", "O", "O", "O", "O", "O", "O", "O", "O", "O", "O", "O", "O", "O", "O", "Al", "Al", "Al", "Ga", "Ga", "Ga", "Ga", "Ga", "Ga", "Ga", "Ga", "Ga", "Ga", "Ga", "Ga", "Ga", "Ga", "Ga", "Ga", "Ga", "O", "O", "O", "O", "O", "O", "O", "O", "O", "O", "O", "O", "O", "O", "O", "O", "O", "O", "O", "O", "O", "O", "O", "O", "O", "O", "O", "O", "O", "O", "In", "In", "Al", "Al", "Ga", "Ga", "Ga", "Al", "Al", "Al", "Ga", "Ga", "Ga", "Ga", "Ga", "Ga", "Ga", "Ga", "Ga", "Ga"], "cell": [[12.436, 0.0, 0.0], [0.0, 3.086, 0.0], [5.483592, 0.0, 27.97215]], "positions": [[1.847448, 0.0, 0.58105], [12.858231, 0.0, 6.146892], [11.432043, 0.0, 11.708024], [8.001411, 1.543, 0.654219], [6.616747, 1.543, 6.20396], [5.248074, 1.543, 11.776283], [5.870581, 0.0, 1.423952], [4.473012, 0.0, 7.009649], [3.107029, 0.0, 12.59438], [12.023308, 1.543, 1.45498], [10.605626, 1.543, 6.985453], [9.177471, 1.543, 12.542183], [9.589373, 0.0, 2.35751], [8.180836, 0.0, 7.922026], [6.807875, 0.0, 13.568144], [3.457723, 1.543, 2.398907], [2.045029, 1.543, 7.963176], [13.074204, 1.543, 13.498063], [1.377802, 0.0, 3.144905], [12.398198, 0.0, 8.698567], [7.569663, 1.543, 3.105533], [6.161728, 1.543, 8.661726], [5.23104, 0.0, 4.11481], [3.81629, 0.0, 9.677473], [11.401133, 1.543, 4.10279], [9.991054, 1.543, 9.64953], [9.14952, 0.0, 4.936316], [7.734864, 0.0, 10.500017], [2.983929, 1.543, 4.972604], [14.027231, 1.543, 10.535329], [7.733935, 0.0, 1.752634], [6.335464, 0.0, 7.296084], [4.993117, 0.0, 12.888266], [1.53654, 1.543, 1.726861], [12.559169, 1.543, 7.290628], [11.115071, 1.543, 12.852488], [3.293347, 0.0, 3.822196], [1.883114, 0.0, 9.378778], [9.469786, 1.543, 3.788771], [8.053219, 1.543, 9.344666], [11.04059, 0.0, 1.150609], [9.61724, 0.0, 6.711114], [8.190253, 0.0, 12.288352], [4.868233, 1.543, 1.157708], [3.476101, 1.543, 6.742767], [14.531101, 1.543, 12.301868], [12.393747, 0.0, 4.374466], [10.978414, 0.0, 9.934405], [6.215211, 1.543, 4.411942], [4.810208, 1.543, 9.981686], [10.017776, 0.0, 17.348999], [8.674698, 0.0, 22.99838], [3.988218, 1.543, 17.171312], [15.012491, 1.543, 22.810362], [13.878802, 0.0, 18.079502], [12.502777, 0.0, 23.707572], [7.905273, 1.543, 18.190143], [6.545057, 1.543, 23.841092], [5.615226, 0.0, 19.281036], [16.666319, 0.0, 24.891803], [11.558918, 1.543, 19.092429], [10.205447, 1.543, 24.749264], [10.954506, 0.0, 14.256209], [9.564591, 0.0, 19.845974], [8.225117, 0.0, 25.496096], [4.851031, 1.543, 14.264094], [15.934544, 1.543, 20.040903], [14.551522, 1.543, 25.695649], [14.826242, 0.0, 15.226755], [13.418103, 0.0, 20.798911], [12.105614, 0.0, 26.457528], [8.570258, 1.543, 15.240019], [7.260804, 1.543, 20.928794], [5.860837, 1.543, 26.539575], [6.467028, 0.0, 16.089692], [5.140237, 0.0, 21.754648], [16.153844, 0.0, 27.331142], [12.519721, 1.543, 16.020568], [11.143748, 1.543, 21.645979], [9.880204, 1.543, 27.343705], [15.993662, 0.0, 18.503483], [14.595119, 0.0, 24.14329], [9.73235, 1.543, 18.47168], [8.384718, 1.543, 24.113643], [12.884703, 0.0, 14.894466], [11.45596, 0.0, 20.501526], [10.133647, 0.0, 26.17962], [6.6901, 1.543, 14.977957], [5.411858, 1.543, 20.663446], [16.450268, 1.543, 26.252233], [6.906263, 0.0, 17.901327], [5.549068, 0.0, 23.557119], [12.909959, 1.543, 17.800878], [11.535192, 1.543, 23.434129], [9.567676, 0.0, 15.554901], [8.244855, 0.0, 21.199409], [6.852279, 0.0, 26.775565], [3.398928, 1.543, 15.45214], [14.399974, 1.543, 21.112607], [13.062226, 1.543, 26.851148]]}}, "run_times": ["r²SCAN relaxation of a strained layer in the DFT code, 2 runs (20 atoms): 27 to 36 s each on 16 vCPUs (AMD EPYC).", "r²SCAN bands and permittivity of a strained layer in the DFT code, 2 runs (20 atoms): 117 to 151 s each on 16 vCPUs (AMD EPYC, Intel Xeon).", "r²SCAN, HSE06, dielectric-dependent hybrid and spin–orbit levels of a strained layer in the DFT code, 2 runs (20 atoms): 95 to 168 s each on 16 vCPUs (AMD EPYC, Intel Xeon).", "r²SCAN relaxation of the superlattice (100 atoms): 106 s on 16 vCPUs (AMD EPYC)."]}